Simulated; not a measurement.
{"formula": "MgZn7Se8", "space_group": "F-43m", "property": "large polarons", "method": {"name": "r²SCAN, by Fröhlich's model and Feynman's solution of it, from the band masses, the Born charges and the vibrations at Γ", "program": "dft", "known_error": "In our tests on six simple semiconductors and halides, the electrons' coupling lay within 20% of the value that follows from measurements in five (listed by Devreese, arXiv:cond-mat/0004497) and was half of it in CuCl (whose measured phonon we took from memory), and holes, edges of d or f bands and compounds of Pb, Bi or Po weren't tested."}, "notes": ["Spin–orbit coupling is left out. Where the edge is made of the p, d or f levels of Se, it can change a mass severalfold, and the other values change with the mass.", "Masses are in electron masses, at the polar phonons' energy from each band edge, and α is the Fröhlich coupling. The model leaves out short-range forces, which can trap a carrier whatever its α.", "The remaining notes are on the crystal's structure and ground state.", "The gap in r²SCAN is typically 20 to 30% too narrow, by our tests."], "structure": {"cell": {"a": 11.402}, "sites": [["Mg", "4a", 0, 0, 0], ["Zn", "4b", 0.5, 0.5, 0.5], ["Zn", "24g", 0, 0.25, 0.25], ["Se", "16e", 0.128, 0.128, 0.128], ["Se", "16e", 0.6251, 0.6251, 0.6251]], "relaxed_in": "r²SCAN", "starting_structure": "an ordered model of a disordered alloy, made by putting other elements into a structure from the Materials Project or the Crystallography Open Database and relaxing it with the learned potential PET-OMat"}, "values": {"electron_frohlich_coupling": 0.415, "electron_polaron_binding_meV": 13, "electron_polaron_mass_m_e": 0.14, "hole_frohlich_coupling": 0.948, "hole_polaron_binding_meV": 30, "hole_polaron_mass_m_e": 0.91, "mean_longitudinal_polar_phonon_meV": 32}, "ground_state": {"method": "r²SCAN", "program": "dft", "energy_above_hull_meV_per_atom": 9, "magnetic_order": "none"}, "notes_on_the_results": {"notes": ["ε∞ is 6.11 and ε₀ is 9.14, and 1/ε∞ − 1/ε₀, as a mean over directions, is 0.0544. The longitudinal polar modes that screen most lie between 30 and 40 meV.", "Electrons: the conductivity mass is 0.13, and α uses ⟨√m⟩² = 0.13. Summed over the polar modes, α is 0.41, and with a mean phonon of 32 meV the length √(ħ/2mω) is 30.0 Å. The polaron is bound by 13.2 meV, and its mass is 0.14.", "Holes: the conductivity mass is 0.76, and α uses ⟨√m⟩² = 0.70, over 3 bands. Summed over the polar modes, α is 0.95, and with a mean phonon of 32 meV the length √(ħ/2mω) is 13.1 Å. The polaron is bound by 30.3 meV, and its mass is 0.91. By direction and band, the masses run from about 0.12 to 2.9 or more, so one mass stands for them only roughly."]}, "run_times": {"this_property": ["r²SCAN DFPT Γ-point phonons, permittivity and Born charges with their ground state (16 atoms, 4×4×4 k-mesh, 4×4×4 k-mesh for the density and further k-points of its own for the field's response): 81 s on 16 vCPUs (AMD EPYC).", "r²SCAN single point with band energies (16 atoms, 3×3×3 k-mesh, bands at 49 k-points): 15 s on 16 vCPUs (AMD EPYC).", "Together these used 26 vCPU-minutes."]}}